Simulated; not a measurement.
{"formula": "KNaV2O6", "space_group": "C2/c", "property": "infrared spectrum", "method": {"name": "r²SCAN, from the harmonic vibrations at Γ and the Born charges", "program": "dft", "known_error": "In our tests of r²SCAN on 200 measured infrared and Raman lines of 41 crystals, half of the frequencies were within 1.6% and nine in ten within 7%, soft ones worst, but no intensity was compared with a measurement."}, "notes": ["By symmetry, the optical modes are 14Ag + 16Bg, seen in Raman spectra alone; and 13Au + 14Bu, seen in infrared spectra alone.", "Only a few kinds of bond are examined in naming a mode's motion, so it may also stretch others.", "The lines are at their harmonic, transverse frequencies. Stability away from Γ wasn't calculated. Intensities are areas, averaged over directions and for a mole of the formula as it's written. A relative one has the largest as 100, and is null where symmetry forbids the line. Brackets give the direction of the field that is absorbed. Only the main shares of the kinetic energy are given.", "The remaining notes are on the crystal's structure and ground state.", "In a chromate or an alkali metal's vanadate, the gap in r²SCAN can be too wide, as four were by 15 to 23% in our tests."], "values": {"infrared_active_lines": 27, "strongest_line_cm-1": 665, "its_intensity_km_per_mol": 3276, "total_intensity_km_per_mol": 6793, "highest_polar_longitudinal_frequency_cm-1": 1018, "lines": [{"frequency_cm-1": 47, "symmetry": "Bg", "relative_intensity": null, "raman_active": true, "kinetic_energy": "V 37%, K 34%, O 28%"}, {"frequency_cm-1": 66, "symmetry": "Bu (⊥ b)", "relative_intensity": 0, "raman_active": false, "kinetic_energy": "K 49%, O 38%"}, {"frequency_cm-1": 81, "symmetry": "Ag", "relative_intensity": null, "raman_active": true, "kinetic_energy": "V 55%, O 41%"}, {"frequency_cm-1": 88, "symmetry": "Ag", "relative_intensity": null, "raman_active": true, "kinetic_energy": "V 40%, O 35%, K 24%"}, {"frequency_cm-1": 89, "symmetry": "Bg", "relative_intensity": null, "raman_active": true, "kinetic_energy": "O 56%, K 26%"}, {"frequency_cm-1": 100, "symmetry": "Au (∥ b)", "relative_intensity": 0, "raman_active": false, "kinetic_energy": "O 68%, V 19%"}, {"frequency_cm-1": 114, "symmetry": "Bg", "relative_intensity": null, "raman_active": true, "kinetic_energy": "K 46%, O 22%, V 19%"}, {"frequency_cm-1": 126, "symmetry": "Bu (⊥ b)", "relative_intensity": 0, "raman_active": false, "kinetic_energy": "O 65%, K 15%"}, {"frequency_cm-1": 126, "symmetry": "Ag", "relative_intensity": null, "raman_active": true, "kinetic_energy": "O 52%, K 22%, V 16%"}, {"frequency_cm-1": 133, "symmetry": "Ag", "relative_intensity": null, "raman_active": true, "kinetic_energy": "O 83%"}, {"frequency_cm-1": 133, "symmetry": "Bg", "relative_intensity": null, "raman_active": true, "kinetic_energy": "K 69%, Na 17%"}, {"frequency_cm-1": 149, "symmetry": "Bu (⊥ b)", "relative_intensity": 1, "raman_active": false, "kinetic_energy": "K 68%, O 22%"}, {"frequency_cm-1": 152, "symmetry": "Au (∥ b)", "relative_intensity": 0, "raman_active": false, "kinetic_energy": "K 59%, O 27%"}, {"frequency_cm-1": 164, "symmetry": "Bu (⊥ b)", "relative_intensity": 2, "raman_active": false, "kinetic_energy": "O 44%, K 25%, Na 22%"}, {"frequency_cm-1": 165, "symmetry": "Bg", "relative_intensity": null, "raman_active": true, "kinetic_energy": "O 50%, Na 22%, V 16%"}, {"frequency_cm-1": 172, "symmetry": "Au (∥ b)", "relative_intensity": 1, "raman_active": false, "kinetic_energy": "O 55%, V 20%"}, {"frequency_cm-1": 177, "symmetry": "Bu (⊥ b)", "relative_intensity": 0, "raman_active": false, "kinetic_energy": "Na 48%, O 35%"}, {"frequency_cm-1": 184, "symmetry": "Ag", "relative_intensity": null, "raman_active": true, "kinetic_energy": "K 37%, Na 32%, O 23%"}, {"frequency_cm-1": 195, "symmetry": "Bg", "relative_intensity": null, "raman_active": true, "kinetic_energy": "Na 64%, O 24%"}, {"frequency_cm-1": 198, "symmetry": "Au (∥ b)", "relative_intensity": 1, "raman_active": false, "kinetic_energy": "Na 57%, O 29%"}, {"frequency_cm-1": 206, "symmetry": "Bu (⊥ b)", "relative_intensity": 4, "raman_active": false, "kinetic_energy": "Na 65%, O 32%"}, {"frequency_cm-1": 206, "symmetry": "Ag", "relative_intensity": null, "raman_active": true, "kinetic_energy": "O 43%, Na 42%"}, {"frequency_cm-1": 218, "symmetry": "Au (∥ b)", "relative_intensity": 0, "raman_active": false, "kinetic_energy": "O 92%"}, {"frequency_cm-1": 222, "symmetry": "Bg", "relative_intensity": null, "raman_active": true, "kinetic_energy": "Na 44%, O 39%"}, {"frequency_cm-1": 225, "symmetry": "Bu (⊥ b)", "relative_intensity": 0, "raman_active": false, "kinetic_energy": "O 46%, V 43%"}, {"frequency_cm-1": 238, "symmetry": "Bg", "relative_intensity": null, "raman_active": true, "kinetic_energy": "O 86%"}, {"frequency_cm-1": 242, "symmetry": "Bg", "relative_intensity": null, "raman_active": true, "kinetic_energy": "O 50%, Na 25%, V 21%"}, {"frequency_cm-1": 247, "symmetry": "Ag", "relative_intensity": null, "raman_active": true, "kinetic_energy": "O 65%, V 30%"}, {"frequency_cm-1": 254, "symmetry": "Au (∥ b)", "relative_intensity": 0, "raman_active": false, "kinetic_energy": "O 58%, V 35%"}, {"frequency_cm-1": 262, "symmetry": "Ag", "relative_intensity": null, "raman_active": true, "kinetic_energy": "O 90%"}, {"frequency_cm-1": 280, "symmetry": "Bu (⊥ b)", "relative_intensity": 0, "raman_active": false, "kinetic_energy": "O 82%, Na 16%"}, {"frequency_cm-1": 328, "symmetry": "Bg", "relative_intensity": null, "raman_active": true, "kinetic_energy": "O 94%"}, {"frequency_cm-1": 331, "symmetry": "Bu (⊥ b)", "relative_intensity": 6, "raman_active": false, "kinetic_energy": "O 78%, V 22%"}, {"frequency_cm-1": 348, "symmetry": "Au (∥ b)", "relative_intensity": 0, "raman_active": false, "kinetic_energy": "O 89%"}, {"frequency_cm-1": 354, "symmetry": "Au (∥ b)", "relative_intensity": 0, "raman_active": false, "kinetic_energy": "O 93%"}, {"frequency_cm-1": 354, "symmetry": "Bg", "relative_intensity": null, "raman_active": true, "kinetic_energy": "O 90%"}, {"frequency_cm-1": 363, "symmetry": "Ag", "relative_intensity": null, "raman_active": true, "kinetic_energy": "O 82%, V 18%"}, {"frequency_cm-1": 364, "symmetry": "Bu (⊥ b)", "relative_intensity": 0, "raman_active": false, "kinetic_energy": "O 93%"}, {"frequency_cm-1": 378, "symmetry": "Ag", "relative_intensity": null, "raman_active": true, "kinetic_energy": "O 91%"}, {"frequency_cm-1": 381, "symmetry": "Bg", "relative_intensity": null, "raman_active": true, "kinetic_energy": "O 83%, V 16%"}, {"frequency_cm-1": 384, "symmetry": "Au (∥ b)", "relative_intensity": 2, "raman_active": false, "kinetic_energy": "O 83%, V 17%"}, {"frequency_cm-1": 500, "symmetry": "Bu (⊥ b)", "relative_intensity": 2, "raman_active": false, "kinetic_energy": "O 65%, V 34%"}, {"frequency_cm-1": 525, "symmetry": "Ag", "relative_intensity": null, "raman_active": true, "kinetic_energy": "O 70%, V 30%"}, {"frequency_cm-1": 546, "symmetry": "Au (∥ b)", "relative_intensity": 0, "raman_active": false, "kinetic_energy": "V 70%, O 30%"}, {"frequency_cm-1": 564, "symmetry": "Bg", "relative_intensity": null, "raman_active": true, "kinetic_energy": "V 67%, O 33%"}, {"frequency_cm-1": 664, "symmetry": "Ag", "relative_intensity": null, "raman_active": true, "kinetic_energy": "O 80%, V 20%", "motion": "stretches V–O"}, {"frequency_cm-1": 665, "symmetry": "Bu (⊥ b)", "relative_intensity": 100, "raman_active": false, "kinetic_energy": "O 80%, V 20%", "motion": "stretches V–O"}, {"frequency_cm-1": 829, "symmetry": "Au (∥ b)", "relative_intensity": 30, "raman_active": false, "kinetic_energy": "O 79%, V 21%", "motion": "stretches V–O"}, {"frequency_cm-1": 851, "symmetry": "Bg", "relative_intensity": null, "raman_active": true, "kinetic_energy": "O 78%, V 22%", "motion": "stretches V–O"}, {"frequency_cm-1": 937, "symmetry": "Bg", "relative_intensity": null, "raman_active": true, "kinetic_energy": "O 86%", "motion": "stretches V–O"}, {"frequency_cm-1": 940, "symmetry": "Au (∥ b)", "relative_intensity": 3, "raman_active": false, "kinetic_energy": "O 93%", "motion": "stretches V–O"}, {"frequency_cm-1": 945, "symmetry": "Bu (⊥ b)", "relative_intensity": 35, "raman_active": false, "kinetic_energy": "O 68%, V 32%", "motion": "stretches V–O"}, {"frequency_cm-1": 950, "symmetry": "Ag", "relative_intensity": null, "raman_active": true, "kinetic_energy": "O 67%, V 32%", "motion": "stretches V–O"}, {"frequency_cm-1": 953, "symmetry": "Bg", "relative_intensity": null, "raman_active": true, "kinetic_energy": "O 72%, V 28%", "motion": "stretches V–O"}, {"frequency_cm-1": 966, "symmetry": "Au (∥ b)", "relative_intensity": 14, "raman_active": false, "kinetic_energy": "O 68%, V 32%", "motion": "stretches V–O"}, {"frequency_cm-1": 983, "symmetry": "Bu (⊥ b)", "relative_intensity": 0, "raman_active": false, "kinetic_energy": "O 78%, V 22%", "motion": "stretches V–O"}, {"frequency_cm-1": 989, "symmetry": "Ag", "relative_intensity": null, "raman_active": true, "kinetic_energy": "O 79%, V 21%", "motion": "stretches V–O"}]}, "structure": {"cell": {"a": 10.572, "b": 10.009, "c": 5.797, "beta": 104.45}, "sites": [["K", "4e", 0, 0.1962, 0.25], ["Na", "4e", 0, 0.5945, 0.25], ["V", "8f", 0.214, 0.0857, 0.7788], ["O", "8f", 0.1254, 0.4137, 0.1497], ["O", "8f", 0.153, 0.0148, 0.0161], ["O", "8f", 0.1562, 0.2367, 0.7154]], "relaxed_in": "r²SCAN", "starting_structure": "a measured one from the Crystallography Open Database"}, "ground_state": {"method": "r²SCAN", "program": "dft", "energy_above_hull_meV_per_atom": 0, "magnetic_order": "none"}, "notes_on_the_results": {"notes": ["The Born charges, as means over directions and each element's atoms, are 1.21 for K, 1.28 for Na, 3.63 for V and −1.63 for O. A line's dipole needn't follow from the mean Born charges, since their principal values run from 1.01 to 1.53 for Na, from 2.77 to 4.79 for V and from −4.85 to −0.66 for O."]}, "run_times": {"this_property": ["r²SCAN DFPT Γ-point phonons, permittivity and Born charges with their ground state (20 atoms, 36 k-points, further k-points of its own for the field's response): 34 s on 16 vCPUs (AMD EPYC)."]}}